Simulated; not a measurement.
{"formula": "Ar", "space_group": "Fm-3m", "property": "relaxed structure and formation energy", "method": {"name": "r²SCAN+rVV10", "program": "dft", "known_error": "On crystals of molecules or chains in our tests, it missed measured formation enthalpies by 0.07 eV per atom and volumes by 3% on average. Its competing phases and elements may have used any of our builds. Put on one zero, their energies agreed within 0.13 meV per atom in nine of ten, but about one magnetic run in fifty ended in another state."}, "notes": ["A learned potential took the relaxation's first steps, and DFT finished it. No distortion of lower symmetry was looked for, except any that an order of spins or orbitals brings, so the crystal may be unstable against one.", "The hull is built from a list of measured and predicted phases of these elements, in the same method. Most of those were relaxed by a learned potential and then loosely by DFT, which in a few left the potential's cell as it was.", "In a crystal of molecules, the gap in r²SCAN+rVV10 was typically 35 to 45% narrower than by G₀W₀ in our tests."], "values": {"formation_energy_eV_per_atom": -0.107, "energy_above_hull_meV_per_atom": 0, "cohesive_energy_eV_per_atom": 0.11, "band_gap_eV": 9.52, "gap_is_direct": true, "least_direct_gap_eV": 9.52, "density_g_per_cm3": 1.9, "volume_Å3_per_atom": 34.84, "magnetic_order": "none", "dimensions_of_bonding": 0, "is_polar": false, "nearest_neighbours_Å": {"Ar–Ar": 3.67}, "neighbours": {"Ar": "12 Ar at 3.67 Å"}}, "measured": ["Measured at 4 K: a = 5.250 Å (Henshaw, Physical Review, 1958; COD 9011635). The relaxed volume is 3.7% smaller.", "The measured band gap is 14.16 eV, at an unstated temperature, from a fit to exciton levels, taken here to be of the form with space group Fm-3m (assessed by Galamić-Mulaomerović and Patterson, arXiv:cond-mat/0412584, 2004).", "The measured binding energy of the exciton is 2.06 eV, by optical transmission (assessed by Galamić-Mulaomerović and Patterson, arXiv:cond-mat/0412584, 2004).", "The measured bulk modulus is 2.65 GPa, at a low temperature, from the isothermal compressibility (quoted by Dewaele et al., Scientific Reports, 2021).", "The measured Debye temperature is 92 K, in the low-temperature limit (quoted by KnowledgeDoor's Elements Handbook).", "The measured melting point is 83.8 K, at the triple point (quoted by Singh et al., arXiv:2006.07097, 2020).", "The measured electronic permittivity is 1.66 (quoted by Riemelmoser et al., Nature Communications, 2026).", "The measured refractive index is 1.29 ± 0.02, for light of 406 nm, at 30 K, by two-beam laser interferometry, on a film (Sokolov et al., Materials, 2022).", "The measured change of volume on melting is 14.4% (quoted by Burakovsky et al., arXiv:cond-mat/0004011, 2000).", "A measured gap includes the effects of vibrations and of spin–orbit coupling, which usually narrow it, and an optical one is lower again by the exciton's binding. Where the gap is indirect, a value that isn't said to be direct or indirect may be the lowest direct gap.", "Measured: band gap 14.15 eV.", "Measured: band gap 14.2 eV (exciton series limit in absorption and reflection).", "Measured: band gap 14.16 eV (solid, 4.2 K, exciton absorption series limit).", "Measured: band gap 14.2 eV (fcc).", "Measured: cohesive energy 7.74 kJ/mol (fcc, extrapolated to 0 K).", "Measured: cohesive energy 1.85 kcal/mol (fcc).", "Measured: cohesive energy 0.0798 eV per atom (fcc, heat of sublimation).", "Measured: density 1.771 g/cm³ (fcc, 0 K).", "Measured: density 1656 kg/m³ (fcc).", "Measured: density 1636 kg/m³ (solid, solid)."], "structure": {"cell": {"a": 5.184}, "sites": [["Ar", "4a", 0, 0, 0]], "relaxed_in": "r²SCAN+rVV10", "before_relaxation": {"source": "a measured one from the Crystallography Open Database", "space_group": "Fm-3m", "cell": {"a": 5.25}, "sites": [["Ar", "4a", 0, 0, 0]]}}, "notes_on_the_results": {"notes": ["Judged by their distances, the atoms aren't bonded to each other.", "The formation energy is relative to Ar atoms.", "Another structure of this formula, one from the Materials Project in space group P6_3/mmc, is level with the crystal, and has nearly the same volume.", "No moments survive from a start with parallel spins.", "The band gap is direct, at Γ."]}, "run_times": {"relaxation_and_ground_state": ["r²SCAN+rVV10 single point (1 atom, 6×6×6 k-mesh, spin-polarised): 5 s on 4 vCPUs (AMD EPYC).", "r²SCAN+rVV10 relaxation, 2 runs (1 atom): 5 s (10×10×10 k-mesh, 2 steps) and 6 s (6×6×6 k-mesh, 6 steps) on 4 vCPUs (AMD EPYC).", "r²SCAN+rVV10 single point with band energies, 2 runs (1 atom, 7×7×7 k-mesh): 4 s (bands at 68 k-points) and 5 s (bands at 2 k-points) on 4 vCPUs (AMD EPYC).", "Together these used 1.7 vCPU-minutes."]}}